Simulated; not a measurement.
{"formula": "La3Ni8In", "space_group": "R3m", "property": "orbital make-up of the electronic states", "method": {"name": "r²SCAN, with Löwdin's projections of the states", "program": "our DFT code", "known_error": "In our tests on 61 crystals, our DFT code and VASP agreed within 0.05 eV on a centre and 1 point on a share nine times in ten, but another choice of orbitals often changes a share by 10 to 60% of itself, and typically moves a centre by 0.1 eV, or by 0.3 for an early metal's d and 0.7 for a metal's p."}, "notes": ["Our DFT code projects the states on free atoms' orbitals, made orthogonal by Löwdin's method, and our own script averages over energy, so counts and shares are approximate.", "A shell's centre is the mean energy of the middle 80% of its filled states, over all its element's atoms, and its marks are the means around their 10% and 90% points. Its count includes its share of the bonds, so a formally empty shell has one too.", "Energies are from the Fermi level, and states are counted down to −12 eV, or −17 for La 5d, In 5s and In 5p. A shell may have gaps between its marks, so its centre is a mean and needn't be a level. Weight in a distant band can pull a mark far out, and the centre too.", "Densities of states are of both spins, and are converged to about 5%, except beside narrow peaks and in dips. Those at the Fermi level are averaged over about 0.1 eV, so beside a steep edge they take in its tail.", "The rest of the states lies in shells that aren't named, such as most elements' outer s, or in no orbital, as between the atoms. Most metals' empty p shells aren't projected on, so their neighbours' counts and shares take in part of that weight.", "The d shell of La is wide enough to take in part of the neighbours' states, so its weight in the filled states and at the Fermi level can be too high.", "The f shell of La is empty in the free atom, so its count is mixed in from other states, and its weight in the filled states and at the Fermi level depends much on the projection.", "These states are calculated without spin–orbit coupling, which would split In 5p."], "structure": {"cell": {"a": 5.089, "c": 25.179}, "sites": [["La", "3a", 0, 0, 0], ["La", "3a", 0, 0, 0.1261], ["La", "3a", 0, 0, 0.5067], ["Ni", "3a", 0, 0, 0.3138], ["Ni", "3a", 0, 0, 0.8146], ["Ni", "9b", 0.1668, 0.8332, 0.9002], ["Ni", "9b", 0.1685, 0.8315, 0.3959], ["In", "3a", 0, 0, 0.6293]], "relaxed_in": "r²SCAN", "starting_structure": "a calculated one from the Alexandria database"}, "values": {"filled_shells": {"La 5d": {"electrons_per_atom": 2.6, "centre_eV": -2.91, "lower_mark_eV": -5.3, "upper_mark_eV": -0.9}, "La 4f": {"electrons_per_atom": 0.3, "centre_eV": -1.88, "lower_mark_eV": -3.4, "upper_mark_eV": -0.6}, "Ni 3d": {"electrons_per_atom": 8.8, "centre_eV": -1.86, "lower_mark_eV": -3.1, "upper_mark_eV": -0.8}, "In 5s": {"electrons_per_atom": 1.2, "centre_eV": -6.09, "lower_mark_eV": -8.4, "upper_mark_eV": -1.7}, "In 5p": {"electrons_per_atom": 2.2, "centre_eV": -3.42, "lower_mark_eV": -8.6, "upper_mark_eV": -0.9}}, "states_at_the_fermi_level_per_eV_per_atom": 0.59, "mean_states_per_eV_per_atom_in_ranges_from_the_fermi_level": {"−1.5 to 0 eV": 1.69, "−0.3 to 0 eV": 0.63, "0 to 0.3 eV": 0.69, "0 to 1.5 eV": 0.63}, "shares_at_the_fermi_level_percent": {"Ni 3d": 57, "La 5d": 18, "In 5p": 7, "La 4f": 3, "the rest": 14}, "states_at_the_fermi_level_per_eV_per_atom_of_its_element": {"La 5d": 0.43, "La 4f": 0.059, "Ni 3d": 0.51, "In 5s": 0.033, "In 5p": 0.51}}, "ground_state": {"method": "r²SCAN", "program": "our DFT code", "energy_above_hull_meV_per_atom": 65, "magnetic_order": "none"}, "notes_on_the_results": {"notes": ["Within 1.5 eV of the Fermi level the density of states, per eV and atom and averaged over about 0.1 eV, is highest (3.86) at −1.20 eV. It stays above half of that from −2.78 to −0.83 eV, which reaches beyond those 1.5 eV. Within 1.5 eV of the Fermi level it is lowest (0.40) at +1.45 eV."]}, "run_times": {"this_property": ["Our DFT code, r²SCAN single point with density of states (12 atoms, 8×8×8 k-mesh, 15×15×15 k-mesh for the density of states): 1.7 min on 16 vCPUs (AMD EPYC)."]}}